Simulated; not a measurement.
{"formula": "Pd5AgSi", "space_group": "P4/mmm", "property": "plasma frequency and Fermi velocity", "method": {"name": "r²SCAN", "program": "The DFT code and BoltzTraP2 26.3.1", "known_error": "In our tests on 28 metals, its plasma frequencies missed the measured ones by 13% in the median and were mostly too high, most of all in the magnets Fe and FeSn, at 1.7 and 2.6 times the measured."}, "notes": ["BoltzTraP2 interpolated the bands from 450 irreducible k-points. The sums over the Fermi surface are at 300 K, without spin–orbit coupling. The plasma frequency is Drude's, unscreened. All electrons are taken to have one mean free path λ, which isn't calculated. Correlations that make electrons heavier are left out."], "values": {"plasma_frequency_eV": 5.28, "rms_fermi_velocity_1e5_m_per_s": 7.1, "resistivity_times_mean_free_path_1e-16_ohm_m2": 13.2, "lowest_plasma_frequency_eV": 4.6, "highest_plasma_frequency_eV": 5.58, "resistivity_times_mean_free_path_along_best_axis_1e-16_ohm_m2": 12.1, "resistivity_times_mean_free_path_along_worst_axis_1e-16_ohm_m2": 16.4}, "structure": {"cell": {"a": 3.948, "c": 6.913}, "sites": [["Pd", "1a", 0, 0, 0], ["Pd", "4i", 0, 0.5, 0.2968], ["Ag", "1c", 0.5, 0.5, 0], ["Si", "1b", 0, 0, 0.5]], "relaxed_in": "r²SCAN", "starting_structure": "a calculated one from the Alexandria database"}, "ground_state": {"method": "r²SCAN", "program": "dft", "energy_above_hull_meV_per_atom": 21, "magnetic_order": "none"}, "notes_on_the_results": {"notes": ["The plasma frequency is 5.58 eV in the ab plane and 4.60 along c, with a root mean square of 5.28. On their own k-mesh, these sums have 0.33 states per eV and atom at the Fermi level.", "The resistivity times λ is 12.1 × 10⁻¹⁶ Ω m² in the ab plane and 16.4 along c, with a harmonic mean of 13.2."]}, "run_times": {"this_property": ["r²SCAN single point with band energies, 2 runs (7 atoms, 392 k-points): 11 s (bands at 75 k-points) and 11 s (bands at 192 k-points) on 4 vCPUs (AMD EPYC).", "r²SCAN single point with band energies, 3 runs (7 atoms, 392 k-points): from 6 s to 9 s (both of those: bands at 320 k-points) on 16 vCPUs (AMD EPYC), summing to 22 s.", "BoltzTraP2, band interpolation and Boltzmann transport, 3 runs (7 atoms, 5 bands): from 11 s (75 irreducible k-points) to 15 s (192 irreducible k-points) on 4 vCPUs (AMD EPYC), summing to 37 s.", "Together these used 9.8 vCPU-minutes."]}}